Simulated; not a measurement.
{"formula": "Ho4Co3Ga16", "space_group": "P4/mmm", "property": "orbital make-up of the electronic states", "method": {"name": "r²SCAN, with Löwdin's projections of the states", "program": "our DFT code", "known_error": "In our tests on 61 crystals, our DFT code and VASP agreed within 0.05 eV on a centre and 1 point on a share nine times in ten, but another choice of orbitals often changes a share by 10 to 60% of itself, and typically moves a centre by 0.1 eV, or by 0.3 for an early metal's d and 0.7 for a metal's p."}, "notes": ["Our DFT code projects the states on free atoms' orbitals, made orthogonal by Löwdin's method, and our own script averages over energy, so counts and shares are approximate.", "A shell's centre is the mean energy of the middle 80% of its filled states, over all its element's atoms, and its marks are the means around their 10% and 90% points. Its count includes its share of the bonds, so a formally empty shell has one too.", "Energies are from the Fermi level, and states are counted down to −12 eV, or −17 for Ho 5d, Ga 4s and Ga 4p. A shell may have gaps between its marks, so its centre is a mean and needn't be a level. Weight in a distant band can pull a mark far out, and the centre too.", "Densities of states are of both spins, and are converged to about 5%, except beside narrow peaks and in dips. Those at the Fermi level are averaged over about 0.1 eV, so beside a steep edge they take in its tail.", "The rest of the states lies in shells that aren't named, such as most elements' outer s, or in no orbital, as between the atoms. Most metals' empty p shells aren't projected on, so their neighbours' counts and shares take in part of that weight.", "The d shell of Ho is wide enough to take in part of the neighbours' states, so its weight in the filled states and at the Fermi level can be too high.", "The remaining notes are on the crystal's structure and ground state.", "Ho is calculated as trivalent, with its 4f electrons held in the core, so their moment and levels are left out. Its PAW file is pslibrary's, regenerated with an added f projector that was set by agreement with VASP."], "structure": {"cell": {"a": 5.953, "c": 10.958}, "sites": [["Ho", "4i", 0, 0.5, 0.1951], ["Co", "1a", 0, 0, 0], ["Co", "2e", 0, 0.5, 0.5], ["Ga", "2g", 0, 0, 0.2189], ["Ga", "2h", 0.5, 0.5, 0.1936], ["Ga", "4j", 0.2808, 0.2808, 0], ["Ga", "8r", 0.2495, 0.2495, 0.3846]], "relaxed_in": "r²SCAN", "starting_structure": "a calculated one from the Materials Project"}, "values": {"filled_shells": {"Ho 5d": {"electrons_per_atom": 2.5, "centre_eV": -2.98, "lower_mark_eV": -7.2, "upper_mark_eV": -0.7}, "Co 3d": {"electrons_per_atom": 8.0, "centre_eV": -1.72, "lower_mark_eV": -3.2, "upper_mark_eV": -0.8}, "Ga 4s": {"electrons_per_atom": 1.0, "centre_eV": -6.61, "lower_mark_eV": -10.0, "upper_mark_eV": -2.9}, "Ga 4p": {"electrons_per_atom": 2.0, "centre_eV": -3.59, "lower_mark_eV": -8.4, "upper_mark_eV": -0.9}}, "states_at_the_fermi_level_per_eV_per_atom": 0.16, "mean_states_per_eV_per_atom_in_ranges_from_the_fermi_level": {"−1.5 to 0 eV": 0.6, "−0.3 to 0 eV": 0.22, "0 to 0.3 eV": 0.18, "0 to 1.5 eV": 0.33}, "shares_at_the_fermi_level_percent": {"Ga 4p": 45, "Co 3d": 25, "Ho 5d": 19, "Ga 4s": 8, "the rest": 3}, "states_at_the_fermi_level_per_eV_per_atom_of_its_element": {"Ho 5d": 0.18, "Co 3d": 0.31, "Ga 4s": 0.019, "Ga 4p": 0.11}}, "ground_state": {"method": "r²SCAN", "program": "our DFT code", "energy_above_hull_meV_per_atom": 0, "magnetic_order_without_4f_moments": "none"}, "notes_on_the_results": {"notes": ["Within 1.5 eV of the Fermi level the density of states, per eV and atom and averaged over about 0.1 eV, is highest (1.01) at −1.15 eV. It stays above half of that from −2.88 to −0.68 eV, which reaches beyond those 1.5 eV. Within 1.5 eV of the Fermi level it is lowest (0.16) at +0.05 eV."]}, "run_times": {"this_property": ["Our DFT code, r²SCAN single point with density of states (23 atoms, 144 k-points, 726-point k-mesh for the density of states): 67 s on 16 vCPUs (AMD EPYC)."]}}